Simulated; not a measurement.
{"formula": "Ca2RuZn6", "space_group": "P-3m1", "property": "Bader charges", "method": {"name": "r²SCAN, with Bader's analysis of the density", "program": "our DFT code", "known_error": "In our tests on over 100 crystals, our DFT code's and VASP's mean charges of an element differed by 0.01 e in the median, and by about 0.3 e at most, in perchlorates, where our DFT code's match a calculation with all the electrons."}, "notes": ["A Bader charge is not an oxidation state: in a salt it's usually smaller, and in an alloy it also counts how the atoms share the space.", "Our own script averages the atoms' charges, and gives any maximum of the density on a bond between two like atoms of a non-metal or metalloid to those atoms.", "Electrons between the atoms, as in an electride, count as an atom's unless the density has a maximum there."], "values": {"mean_charges_e": {"Ca": 1.36, "Ru": -1.03, "Zn": -0.28}, "mean_basin_volumes_Å3": {"Ca": 13.6, "Ru": 24.1, "Zn": 18.3}}, "structure": {"cell": {"a": 5.655, "c": 5.823}, "sites": [["Ca", "2d", "1/3", "2/3", 0.1389], ["Ru", "1a", 0, 0, 0], ["Zn", "6i", 0.1733, 0.8267, 0.671]], "relaxed_in": "r²SCAN", "starting_structure": "a calculated one from the Alexandria database"}, "ground_state": {"method": "r²SCAN", "program": "our DFT code", "energy_above_hull_meV_per_atom": 43, "magnetic_order": "none"}, "run_times": {"this_property": ["Our DFT code, r²SCAN single point with Bader charges (9 atoms, 675 k-points): 21 s on 4 vCPUs (AMD EPYC)."]}}